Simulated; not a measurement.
{"formula": "HgSnS", "space_group": "P3m1", "property": "piezoelectric response", "method": {"name": "r²SCAN+rVV10, from the Berry phases and stresses of strained cells, the Born charges and the vibrations at Γ, at 0 K, with the response to a field in r²SCAN", "program": "dft", "known_error": "In our tests of r²SCAN on three crystals like wurtzite, d₃₃ was 2 to 20% from the measured one, and a soft crystal's coefficients, or those whose electrons' and atoms' parts largely cancel, can be much further off."}, "notes": ["The coefficients are the independent ones of one domain, in Voigt's notation, with x along a and y in the plane of a and b. e is for a held strain, and d for a free crystal. Both change sign in the inverted crystal.", "The values leave out spin–orbit coupling."], "caution": "Some of these results are doubtful; see the notes after them.", "structure": {"cell": {"a": 3.705, "c": 7.263}, "sites": [["Hg", "1a", 0, 0, 0], ["Sn", "1b", "1/3", "2/3", 0.4065], ["S", "1c", "2/3", "1/3", 0.6091]], "relaxed_in": "r²SCAN+rVV10", "starting_structure": "a calculated one from the Alexandria database"}, "values": {"largest_longitudinal_e_C_per_m2": 0.63, "largest_longitudinal_d_pC_per_N": 62.5, "largest_shear_d_pC_per_N": null, "size_of_hydrostatic_d_pC_per_N": 25.5, "largest_longitudinal_g_mV_m_per_N": 458, "largest_thickness_coupling_k2_percent": 18.1, "largest_shear_thickness_coupling_k2_percent": 20.1, "largest_clamped_film_e31f_C_per_m2": 0.66, "largest_harvesting_figure_GPa": 3.6, "e_C_per_m2": {"e15": 0.13, "e22": -0.22, "e31": -0.1, "e33": 0.63}, "d_pC_per_N": null, "elastic_constants_GPa": {"C11": 43.9, "C12": 15.2, "C13": 15.9, "C33": 19.5, "C44": 2.9, "C14": -3.6}}, "ground_state": {"method": "r²SCAN+rVV10", "program": "dft", "energy_above_hull_meV_per_atom": 133, "magnetic_order": "none"}, "notes_on_the_results": {"notes": ["Strain coefficients, for a free crystal, as calculated but too unsure to count: d₁₅ = 92.9, d₂₂ = −19.1, d₃₁ = −18.5 and d₃₃ = 62.5 pC/N.", "The longitudinal e is largest in size along c, at +0.63 C/m². Of that, +0.18 comes from the electrons with the atoms held, and +0.45 from the atoms' shifts, to which the vibration at 314 cm⁻¹ (78% S and 22% Sn, by kinetic energy) gives +0.48.", "A plate's most nearly longitudinal thickness vibration has a coupling k² of up to 18.1%, with the plate's normal along c. Along it, the static permittivity with the cell held is 10.5, and the stiffness against stretching is 20 GPa. A shear thickness vibration's k² is up to 20.1%, with the normal along (x, y, z) = (0.00, 0.68, 0.73). Its motion is along (x, y, z) = (0.00, −0.50, 0.87), with an e of 0.39 C/m² in size and a stiffness at zero field of 5.7 GPa. The static permittivity along that normal is 12.0.", "In a film that its substrate holds in the plane, the transverse coefficient e₃₁,f, which is the charge on its faces for a stretch in the plane, is up to 0.66 C/m² in size, with the film's normal along (x, y, z) = (0.00, −0.71, 0.71). With that normal, e₃₁,f is −0.66 C/m² for a stretch along (x, y, z) = (1.00, 0.00, 0.00), against −0.01 for one across that. Of the −0.66, −0.32 comes from the electrons with the atoms held, and −0.34 from the atoms' shifts, to which the vibration at 210 cm⁻¹ (79% S and 21% Sn, by kinetic energy) gives −0.25. The harvesting figure e₃₁,f²/ε is up to 3.6 GPa, with the normal along (x, y, z) = (0.00, −0.70, 0.72), where the film's relative permittivity is 13.7.", "The strain coefficients d are too unsure to count one by one, since together they would change by more than a quarter with C₁₁, C₂₂, … C₆₆ each 1 GPa stiffer and the vibrations stiffer by their likely error. Most of that change comes from the elastic constants. So stiffened, the largest shear coefficient would be 64.2 pC/N. The largest longitudinal d is less sensitive, and is 62.5 pC/N in size, with the field along c. A plate's largest voltage coefficient g is less sensitive, and is 458 mV m/N in size, with the field along c. The hydrostatic coefficient, which is the polarisation that an equal pressure on all sides gives, is less sensitive, and is 25.5 pC/N in size. For a field along the polar axis, in whichever sense gives the larger result, the least of the three principal strain coefficients is −18.5 pC/N.", "Those oversensitive figures came out as follows: the largest shear coefficient 100.5 pC/N.", "The remaining notes are on the crystal's structure and ground state.", "Another structure of this formula, one from Alexandria in space group P2_1/m, lies 41 meV per atom below the crystal.", "In r²SCAN+rVV10, a gap as narrow as this crystal's is often half the real one, or less."]}, "run_times": {"this_property": ["r²SCAN+rVV10 finite-difference Γ-point phonons with their ground state (3 atoms, 375 k-points): 17 s on 16 vCPUs (Intel Xeon).", "r²SCAN DFPT permittivity and Born charges with their ground state (3 atoms, 375 k-points, 882-point k-mesh for the density and further k-points of its own for the field's response): 45 s on 4 vCPUs (AMD EPYC).", "r²SCAN+rVV10 single point with Berry-phase polarisation, 5 runs (3 atoms, 405 k-points): 7 to 14 s each on 4 vCPUs (AMD EPYC), summing to 54 s.", "Together these used 11 vCPU-minutes."]}}